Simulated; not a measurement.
{"formula": "CuIn3Sb2Te2", "space_group": "P-4m2", "property": "Seebeck coefficient against doping and temperature", "of": {"carriers": "electrons"}, "method": {"name": "Boltzmann equation at a constant relaxation time, on r²SCAN's bands with spin–orbit coupling and without rVV10", "program": "The DFT code and BoltzTraP2 26.3.1", "known_error": "In our tests on six undoped semimetals at 300 K, it had the wrong sign in four, and missed the measured coefficients by 9 to 177 μV/K. In later tests with the DFT code on ScAs and WSi₂, whose bands overlap by over 1 eV, it had the right signs, and missed their small coefficients by up to 7 μV/K. In our tests on 18 doped crystals with gaps under 1 eV in r²SCAN, it missed 76 measured coefficients by 24 μV/K in the median, and nine in ten by under 100. Our checks add no k-points between the lines that a note describes, so a value can occasionally be off by several times what they show, above all where many bands cross near an edge, as in a supercell."}, "notes": ["The undoped values hang on the gap, and the coefficient above all on the assumption that electrons and holes have the same relaxation time.", "Each mass is that of one parabolic band with as many electrons and the same conductivity or Seebeck coefficient. Those are of the electrons alone, and count the undoped crystal's own among them.", "The values without an axis are for grains of all orientations side by side.", "While one sign of carrier conducts, the coefficient depends on how the relaxation time changes with energy, and not on its length. The second set of values has scattering in proportion to the density of states, which in doped crystals missed measurements by more, nearly always falling short, and sometimes had the wrong sign.", "Doping only moves the Fermi level in the static crystal's bands, which is crude at 10²¹ per cm³. Phonon drag and polarons are left out, and whether the crystal can be so doped or so heated isn't calculated.", "The remaining notes are on the crystal's structure and ground state.", "r²SCAN+rVV10 puts Cu's and Ag's filled d levels too high, so such a compound's gap is typically 0.6 to 1.1 eV too narrow, and can close.", "With spin–orbit coupling a gap in r²SCAN+rVV10 is usually too narrow, so it needn't be nearer the real one than the gap without."], "caution": "Some of these results are doubtful; see the notes after them.", "structure": {"cell": {"a": 4.518, "c": 12.637}, "sites": [["Cu", "1a", 0, 0, 0], ["In", "1d", 0, 0, 0.5], ["In", "2f", 0.5, 0.5, 0.2373], ["Sb", "2g", 0, 0.5, 0.3683], ["Te", "2g", 0, 0.5, 0.8983]], "relaxed_in": "r²SCAN+rVV10", "starting_structure": "a calculated one, made by putting other elements into a structure from the Materials Project or the Crystallography Open Database and relaxing it with the learned potential PET-OMat"}, "values": {"net_doping_per_cm3": [1e+18, 1e+19, 1e+20, 1e+21], "seebeck_coefficient_microvolt_per_K": {"300 K": [-76, -66, null, null], "600 K": [-98, -132, -94, null], "900 K": [-116, -158, -138, null]}, "seebeck_coefficient_with_scattering_by_density_of_states_microvolt_per_K": {"300 K": [8, 33, null, null], "600 K": [-5, 27, 7, null], "900 K": [-5, 12, 27, null]}, "seebeck_coefficient_by_axis_microvolt_per_K": {"a": {"300 K": [-76, -66, null, null], "600 K": [-100, -134, -96, null], "900 K": [-119, -161, -142, null]}, "c": {"300 K": [null, -64, null, null], "600 K": [-96, -128, -88, null], "900 K": [-110, -150, -129, null]}}, "conductivity_over_relaxation_time_1e18_per_ohm_m_s": {"300 K": [0.62, 2.8, null, null], "600 K": [1.1, 2.5, 14, null], "900 K": [2.2, 2.9, 13, null]}, "conductivity_over_relaxation_time_by_axis_1e18_per_ohm_m_s": {"a": {"300 K": [0.63, 2.8, null, null], "600 K": [1.1, 2.5, 15, null], "900 K": [2.2, 3.0, 14, null]}, "c": {"300 K": [0.61, 2.7, null, null], "600 K": [1.1, 2.5, 13, null], "900 K": [2.1, 2.8, 12, null]}}, "undoped_seebeck_coefficient_microvolt_per_K": {"300 K": -65, "600 K": -81, "900 K": -109}, "undoped_seebeck_coefficient_with_scattering_by_density_of_states_microvolt_per_K": {"300 K": -24, "600 K": -11, "900 K": -8}, "undoped_seebeck_coefficient_by_axis_microvolt_per_K": {"a": {"300 K": null, "600 K": -83, "900 K": -111}, "c": {"300 K": null, "600 K": -78, "900 K": -104}}, "undoped_conductivity_over_relaxation_time_1e18_per_ohm_m_s": {"300 K": 0.35, "600 K": 0.98, "900 K": 2.1}, "undoped_conductivity_over_relaxation_time_by_axis_1e18_per_ohm_m_s": {"a": {"300 K": 0.35, "600 K": 0.99, "900 K": 2.2}, "c": {"300 K": null, "600 K": 0.98, "900 K": 2.1}}, "undoped_carriers_of_each_sign_per_cm3": {"300 K": 4.1e+17, "600 K": 2.3e+18, "900 K": 8.1e+18}, "fermi_level_above_the_conduction_band_bottom_eV": {"300 K": [0.13, 0.3, null, null], "600 K": [0.15, 0.26, 0.48, null], "900 K": [0.18, 0.23, 0.45, null]}, "conductivity_mass_in_electron_masses": {"300 K": [0.048, 0.1, null, null], "600 K": [0.079, 0.11, 0.2, null], "900 K": [0.13, 0.14, 0.21, null]}, "seebeck_mass_in_electron_masses": {"300 K": [0.029, 0.1, null, null], "600 K": [0.062, 0.13, 0.36, null], "900 K": [0.15, 0.19, 0.39, null]}, "highest_power_factor_over_relaxation_time_1e10_W_per_m_K2_s": {"300 K": 3.0, "600 K": 13, "900 K": 28}, "doping_at_that_power_factor_per_cm3": {"300 K": 1e+20, "600 K": 1e+20, "900 K": 1e+20}, "seebeck_coefficient_at_that_power_factor_microvolt_per_K": {"300 K": -46, "600 K": -91, "900 K": -126}, "with_a_coefficient_of_at_least_100_microvolt_per_K": {"highest_power_factor_over_relaxation_time_1e10_W_per_m_K2_s": {"600 K": 11}, "doping_at_that_power_factor_per_cm3": {"600 K": 8e+19}, "seebeck_coefficient_at_that_power_factor_microvolt_per_K": {"600 K": -100}}, "gap_of_these_bands_eV": 0.01}, "ground_state": {"method": "r²SCAN+rVV10", "program": "dft", "energy_above_hull_meV_per_atom": 13, "magnetic_order": "none"}, "notes_on_the_results": {"notes": ["The undoped crystal's own electrons and holes change the coefficient by 10 μV/K or more up to 10¹⁸ per cm³ at 600 K and up to 10¹⁹ at 900 K, and the second set's often at heavier doping and lower temperature too. Those values hang on the gap, and on giving electrons and holes the same relaxation time. r²SCAN usually makes a gap too narrow.", "The bands have next to no gap or overlap, against a gap of 0.15 eV without spin–orbit coupling. A narrow gap or an overlap can change much with the method, and these results with it.", "The sums count the calculated bands' states within 1.2 eV of the band edges, with BoltzTraP2's limit on the Fermi function's argument (fd._FD_XMAX) set to 60. For the second set, our script finds the mean squared velocity at each energy in bins of 0.005 meV, on up to eight randomly shifted k-meshes.", "BoltzTraP2 interpolated the bands from 526 k-points that symmetry leaves distinct, and misses further points near the edges by about 3 meV. The crystal's lattice planes lie up to 12.6 Å apart, so each k-point near a band edge was put on a line of 16 across the zone, at right angles to those planes. As a check, the sums were repeated with lines of half as many, and with a Fourier series that is smoother from one line to the next, and on a coarser mesh of the interpolated bands, each time with other random shifts. That changes the given tables of Seebeck coefficients and conductivities by 3% or less, with a coefficient's size taken as at least 86 μV/K and at most 500. Any that it changes by over 5%, or doesn't give, is null, as is an axis's coefficient wherever its conductivity is. So is any mass or power factor that rests on one, or itself changes by over 10%, or whose best doping isn't settled.", "A Seebeck coefficient is also null where the Fermi level would lie over 0.5 eV beyond the gap, which wasn't calculated.", "The highest power factor is sought among the dopings of 10¹⁷ to 10²¹ per cm³ that give the coefficient the carriers' own sign, and leave the Fermi level within 0.5 eV of the gap. At 300, 600 and 900 K it is still rising at one of those limits. At 300 and 600 K its coefficient is under 100 μV/K in size, so the carriers' own conduction of heat would leave a poor thermoelectric."]}, "run_times": {"this_property": ["r²SCAN single point, 2 runs (8 atoms): 8 s (32 k-points) and 13 s (144 k-points) on 4 vCPUs (Intel Xeon 6975P-C).", "r²SCAN single point with band energies, 3 runs (8 atoms, 100 k-points): from 8 s (bands at 3 k-points) to 38 s (bands at 69 k-points) on 4 vCPUs (Intel Xeon), summing to 55 s.", "r²SCAN+SOC single point with band energies, 6 runs (8 atoms, 100 k-points): from 24 s (bands at 29 k-points) to 2.8 min (bands at 189 k-points) on 16 vCPUs, summing to 7.7 min.", "BoltzTraP2, band interpolation and Boltzmann transport, 4 runs (8 atoms, 12 bands): from 26 s to 45 s (both of those: 526 irreducible k-points) on 4 vCPUs (AMD EPYC), summing to 2.2 min.", "Together these used 2.3 vCPU-hours."]}}